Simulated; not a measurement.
{"formula": "Ho2NiAs2", "space_group": "P6_3/mmc", "property": "electron–phonon coupling and superconductivity", "method": {"name": "Harmonic phonons and their coupling to the electrons by linear response in r²SCAN, without spin–orbit coupling, and then the isotropic Eliashberg equations, with an assumed μ* of 0.13, the conventional value (arXiv:cond-mat/9604124), which we take at the phonons' root mean square energy", "program": "our DFT code", "known_error": "In our tests on 39 superconductors it gave 0.3 to 5.5 times the measured transition temperature, and typically 1.3 times, on 20 its λ was typically 1.5 times the value inferred from experiment, and a few metals that hardly superconduct, or don't, got transitions of up to 12 K, but no crystal in those tests has 4f moments."}, "notes": ["The mesh of phonons stands for a supercell 12 Å wide. The electrons' smearing of 0.4 eV, with which the phonons were calculated, can hide a weak charge-density wave. For the sums over the Fermi surface, the phonons and their coupling were interpolated onto a much denser mesh.", "The 4f moments of Ho, which would break the pairs and could remove any transition, are left out.", "A transition temperature of zero means that none was found down to 0.1 K.", "The remaining notes are on the crystal's structure and ground state.", "Ho is calculated as trivalent, with its 4f electrons held in the core, so their moment and levels are left out. Its PAW file is pslibrary's, regenerated with an added f projector that was set by agreement with VASP."], "caution": "Some of these results are doubtful; see the notes after them.", "structure": {"cell": {"a": 4.06, "c": 14.126}, "sites": [["Ho", "4f", "1/3", "2/3", 0.6175], ["Ni", "2b", 0, 0, 0.25], ["As", "2a", 0, 0, 0], ["As", "2c", "1/3", "2/3", 0.25]], "relaxed_in": "r²SCAN", "starting_structure": "a calculated one from the Materials Project"}, "values": {"electron_phonon_coupling_lambda": 0.24, "lambda_by_the_element_that_moves": {"Ho": 0.1, "Ni": 0.06, "As": 0.08}, "three_lowest_branches_share_of_lambda_percent": 27, "most_strongly_coupled_share_of_the_zone_that_gives_half_of_lambda_percent": 12, "superconducting_temperature_without_4f_moments_K": 0.0, "superconducting_temperature_at_other_mu_star_without_4f_moments_K": {"0.10": 0, "0.16": 0}, "superconducting_temperature_anisotropic_without_4f_moments_K": 0.0, "sommerfeld_coefficient_with_phonon_enhancement_mJ_per_K2_per_mol_of_formula_units": 3.0, "states_of_both_spins_at_fermi_level_per_eV_per_atom": 0.2, "plasma_energy_eV": 2.1, "root_mean_square_fermi_speed_1e6_m_per_s": 0.41, "coupling_weighted_logarithmic_mean_phonon_energy_meV": 11, "coupling_weighted_root_mean_square_phonon_energy_meV": 15, "lambda_times_mean_square_phonon_energy_meV2": 54, "phonon_energy_below_which_half_of_lambda_lies_meV": 11, "highest_phonon_energy_meV": 34}, "ground_state": {"method": "r²SCAN", "program": "our DFT code", "energy_above_hull_meV_per_atom": 27, "magnetic_order_without_4f_moments": "none"}, "notes_on_the_results": {"notes": ["The density of states is averaged over much less than 0.1 eV, and a mean over that range differs from it.", "With an eighth of the points on the mesh for the Fermi surface, λ comes out within 1%. The density of states on the mesh for the Fermi surface is 4% below the converged one, so λ is probably about as much too low. The figure that is given for the states at the Fermi level is the converged one, and not the mesh's. The phonons' own mesh wasn't refined. The phonons were calculated directly at none of the wavevectors that would double the primitive cell, so an instability there could be missed."]}, "run_times": {"this_property": ["Our DFT code, r²SCAN single point, 2 runs (10 atoms): 8 s (72 k-points) and 28 s (576 k-points) on 4 vCPUs (AMD EPYC).", "Our DFT code, r²SCAN relaxation (10 atoms, 243 k-points, 2 steps): 12 s on 4 vCPUs (AMD EPYC).", "Our DFT code, r²SCAN DFPT electron–phonon coupling with its ground state, Boltzmann resistivity and Eliashberg equations (10 atoms, 243 k-points, 9-point q-mesh, 4,608-point fine k- and q-mesh): 25 min on 60 vCPUs (Intel Xeon).", "Together these used 25 vCPU-hours."]}}